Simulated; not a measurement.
{"formula": "Ta4AlC3", "space_group": "P6_3/mmc", "property": "the optical frequencies, with the atoms that move in each", "method": {"name": "lattice dynamics at Γ, starting from the crystal as relaxed in vdW-DF-cx", "program": "VASP 6.6.1", "run_in": "vdW-DF-cx", "as_run": ["VASP calculated the vibrations at Γ from displacements in vdW-DF-cx, for the relaxed crystal."], "in_general": "The harmonic frequencies at the zone centre of the primitive cell are calculated in the ground state's own method and magnetic order, for a metal or an insulator. They leave out the longitudinal shift, anharmonicity and the rest of the zone, so they can't show that a crystal is stable. Against 15 or more crystals' measurements, r²SCAN's and HSE06's highest frequency was typically 2 or 3% off, more if soft. Our DFT code gives the force constants, or VASP the forces on displaced atoms, from which our own scripts take them. The scripts impose the crystal's symmetry and the acoustic sum rule, and find the modes.", "caveats": ["Two forms have this group. This is α, of the Ti₄AlN₃ type, and β is calculated apart."]}, "notes": ["VASP calculated the vibrations at Γ from displacements in vdW-DF-cx, for the relaxed crystal."], "values": {"lowest_optical_vibration_at_Γ_in_cm⁻¹": 40, "highest_vibration_at_Γ_without_the_longitudinal_shift_in_cm⁻¹": 688}, "structure": {"cell": {"a": 3.116, "c": 24.136}, "sites": [["Ta", "4e", 0, 0, 0.1575], ["Ta", "4f", "1/3", "2/3", 0.0551], ["Al", "2c", "1/3", "2/3", 0.25], ["C", "2a", 0, 0, 0], ["C", "4f", "1/3", "2/3", 0.608]], "relaxed_in": "vdW-DF-cx", "starting_structure": "a measured one from the Crystallography Open Database"}, "notes_on_the_results": {"notes": ["Optical vibrations at Γ in cm⁻¹, each with the element that has the largest share of its kinetic energy: 40 (×2, 95% Ta), 60 (95% Ta), 67 (×2, 91% Ta), 83 (×2, 97% Ta), 100 (91% Ta), 120 (×2, 92% Ta), 127 (×2, 96% Ta), 128 (×2, 99% Ta), 129 (97% Ta), 132 (×2, 100% Ta), 176 (95% Ta), 178 (×2, 90% Al), 178 (×2, 90% Al), 189 (100% Ta), 206 (98% Ta), 212 (100% Ta), 337 (92% Al), 338 (91% Al), 566 (×2, 97% C), 566 (×2, 97% C), 615 (95% C), 615 (95% C), 654 (×2, 98% C), 656 (97% C), 656 (97% C), 656 (×2, 97% C), 657 (×2, 98% C), 659 (×2, 97% C), 686 (100% C), 688 (100% C).", "Each element's frequency in cm⁻¹, if one of its atoms moved in every primitive cell, all in step, with the other atoms held, as a root mean square over sites and directions: Ta 151, Al 235 and C 628. That leaves out the forces between an atom and its own copies, the nearest 3.1 Å away, so an atom that moved alone could be far faster. The root mean square of all the frequencies at Γ, with the three acoustic ones as zero, is 408 cm⁻¹."]}, "run_times": {"this_calculation": ["VASP, vdW-DF-cx forces in one displaced cell for Γ phonons, 9 runs (16 atoms, 512 k-points): 5.3 to 20 min each on 16 vCPUs, summing to 1.8 h."]}}